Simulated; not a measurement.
{"formula": "TiMnSi", "space_group": "Pnma", "property": "orbital make-up of the electronic states", "method": {"name": "r²SCAN, with Löwdin's projections of the states", "program": "our DFT code", "known_error": "In our tests on 61 crystals, our DFT code and VASP agreed within 0.05 eV on a centre and 1 point on a share nine times in ten, but another choice of orbitals often changes a share by 10 to 60% of itself, and typically moves a centre by 0.1 eV, or by 0.3 for an early metal's d and 0.7 for a metal's p."}, "notes": ["Our DFT code projects the states on free atoms' orbitals, made orthogonal by Löwdin's method, and our own script averages over energy, so counts and shares are approximate.", "A shell's centre is the mean energy of the middle 80% of its filled states, over all its element's atoms, and its marks are the means around their 10% and 90% points. Its count includes its share of the bonds, so a formally empty shell has one too.", "Energies are from the Fermi level, and states are counted down to −12 eV, or −17 for Ti 3d and Si 3p. A shell may have gaps between its marks, so its centre is a mean and needn't be a level. Weight in a distant band can pull a mark far out, and the centre too.", "Densities of states are of both spins, and are converged to about 5%, except beside narrow peaks and in dips. Those at the Fermi level are averaged over about 0.1 eV, so beside a steep edge they take in its tail.", "The rest of the states lies in shells that aren't named, such as most elements' outer s, or in no orbital, as between the atoms. Most metals' empty p shells aren't projected on, so their neighbours' counts and shares take in part of that weight.", "The remaining notes are on the crystal's structure and ground state.", "r²SCAN can give a metal moments that are too large, or that the real one lacks, and can choose the wrong order."], "values": {"filled_shells": {"Ti 3d": {"electrons_per_atom": 3.0, "centre_eV": -1.88, "lower_mark_eV": -5.1, "upper_mark_eV": -0.5}, "Mn 3d": {"electrons_per_atom": 5.8, "centre_eV": -2.79, "lower_mark_eV": -4.5, "upper_mark_eV": -0.9}, "Si 3p": {"electrons_per_atom": 3.3, "centre_eV": -3.49, "lower_mark_eV": -5.5, "upper_mark_eV": -1.4}}, "states_at_the_fermi_level_per_eV_per_atom": 0.21, "mean_states_per_eV_per_atom_in_ranges_from_the_fermi_level": {"−1.5 to 0 eV": 0.66, "−0.3 to 0 eV": 0.36, "0 to 0.3 eV": 0.57, "0 to 1.5 eV": 0.87}, "shares_at_the_fermi_level_percent": {"Ti 3d": 50, "Mn 3d": 36, "Si 3p": 8, "the rest": 7}, "states_at_the_fermi_level_per_eV_per_atom_of_its_element": {"Ti 3d": 0.31, "Mn 3d": 0.22, "Si 3p": 0.048}}, "structure": {"cell": {"a": 6.188, "b": 3.689, "c": 7.439}, "sites": [["Ti", "4c", 0.0309, 0.25, 0.1779], ["Mn", "4c", 0.146, 0.25, 0.5591], ["Si", "4c", 0.2604, 0.25, 0.869]], "relaxed_in": "r²SCAN", "starting_structure": "a calculated one from the Alexandria database"}, "ground_state": {"method": "r²SCAN", "program": "our DFT code", "energy_above_hull_meV_per_atom": 13, "magnetic_order": "antiferromagnetic"}, "notes_on_the_results": {"notes": ["Within 1.5 eV of the Fermi level the density of states, per eV and atom and averaged over about 0.1 eV, is highest (1.28) at +1.40 eV. Within 1.5 eV of the Fermi level it is lowest (0.21) at the Fermi level.", "The remaining notes are on the crystal's structure and ground state.", "The crystal lies 13 meV per atom above another structure of this formula, one built by analogy with a form of TiReSi, in space group P-62m."]}, "run_times": {"this_property": ["Our DFT code, r²SCAN single point with density of states (12 atoms, 300 k-points, 1,782-point k-mesh for the density of states, spin-polarised): 94 s on 16 vCPUs (AMD EPYC)."]}}